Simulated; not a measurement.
{"formula": "TaCoPd", "space_group": "Cmcm", "property": "magnetic ordering temperature, exchange couplings and magnons", "method": {"name": "r²SCAN linear response, with a classical Monte Carlo", "program": "The DFT code and UppASD 6.0.2"}, "notes": ["The spins are turned slightly, with all the electrons free to relax, and the energy is mapped on E = −Σ J e·e over pairs of unit vectors, so a positive J favours parallel spins.", "The Curie–Weiss temperature is much rougher than an ordering temperature, and can have the wrong sign where couplings compete.", "A coupling's neighbours are the number of such pairs that an atom of its first site has, on average.", "The values leave out spin–orbit coupling.", "The remaining notes are on the crystal's structure and ground state.", "r²SCAN puts the magnetic metals Cr, Fe and Co too low in energy beside many of their compounds, so one that has been made can seem unstable, most of all where that element is among its competing phases.", "r²SCAN can give a metal moments that are too large, or that the real one lacks, and can choose the wrong order."], "caution": "Some of these results are doubtful; see the notes after them.", "values": {"neel_temperature_K": 441, "mean_field_temperature_K": 545, "curie_weiss_temperature_K": -183, "model_keeps_the_order": true, "magnon_bandwidth_meV": 347, "fastest_magnon_speed_km_per_s": 100, "slowest_magnon_speed_km_per_s": 81, "mean_spins_with_what_they_induce_μB": {"Co": 0.95}, "chief_couplings": [{"pair": "Co–Co", "distance_Å": 2.66, "neighbours": 2, "spins": "opposed", "J_meV": -22.4}, {"pair": "Co–Co", "distance_Å": 3.08, "neighbours": 2, "spins": "parallel", "J_meV": 9.4}, {"pair": "Co–Co", "distance_Å": 4.07, "neighbours": 4, "spins": "opposed", "J_meV": -7.4}, {"pair": "Co–Co", "distance_Å": 4.27, "neighbours": 2, "spins": "parallel", "J_meV": 3.2}, {"pair": "Co–Co", "distance_Å": 5.6, "neighbours": 4, "spins": "opposed", "J_meV": -2.3}, {"pair": "Co–Co", "distance_Å": 6.16, "neighbours": 2, "spins": "parallel", "J_meV": 5.5}, {"pair": "Co–Co", "distance_Å": 6.71, "neighbours": 4, "spins": "parallel", "J_meV": 2.8}, {"pair": "Co–Co", "distance_Å": 6.71, "neighbours": 4, "spins": "opposed", "J_meV": 0.2}]}, "structure": {"cell": {"a": 3.082, "b": 13.057, "c": 4.269}, "sites": [["Ta", "4c", 0, 0.0939, 0.25], ["Co", "4c", 0, 0.4393, 0.25], ["Pd", "4c", 0, 0.7707, 0.25]], "relaxed_in": "r²SCAN", "starting_structure": "a calculated one from the Alexandria database"}, "ground_state": {"method": "r²SCAN", "program": "dft", "energy_above_hull_meV_per_atom": 14, "magnetic_order": "antiferromagnetic"}, "notes_on_the_results": {"notes": ["In this calculation it is a metal.", "All of one atom's couplings add up to: Co +141 meV. In such a sum each counts as positive where it favours this order. The model fades them out between 12 and 24 Å, and each sum is of the faded ones, though the chief couplings are given whole. In the model, parallel spins lie 94 meV per spin above this order, with the structure held.", "In the model this order is stable against every small turn, so no spiral, canting or other order lies lower.", "Moments this small change their size as they turn, which the model leaves out, so the temperatures may be wrong by a factor of two or more.", "The magnons are from linear spin-wave theory without anisotropy. The higher magnons would be broadened by the electrons' spin flips. The model holds these small moments at a fixed size, so its magnons may be far off.", "The response is on a k-mesh of 1,296 points, with a smearing of 0.1 eV.", "A metal's distant couplings converge slowly. In our test on 142 metals of up to 16 atoms, by the force theorem, a k-mesh 1.5 times as fine, with the couplings faded out by 36 Å, changed the mean-field temperature by a median 1%. It changed those stiffnesses and magnon speeds that we would give as values by a median 3%, and one in ten by over 14%, and it reversed the order's stability against small turns in 9 of the metals."]}, "run_times": {"this_property": ["r²SCAN single point (6 atoms, 200 k-points, spin-polarised, light settings): 14 s on 4 vCPUs (AMD EPYC).", "r²SCAN single point with exchange couplings (6 atoms, 1,296 k-points, spin-polarised): 22 min on 8 vCPUs (Intel Xeon).", "UppASD, classical Heisenberg Monte Carlo temperature scan with the model's ground state and spin waves (2 spins and 1,344 couplings per cell, supercells of some thousands of spins): 3.9 min on 4 vCPUs (AMD EPYC).", "Together these used 3.2 vCPU-hours."]}}